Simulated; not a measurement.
{"formula": "Cs2TiI2Cl4", "space_group": "I4/mmm", "property": "relaxed structure and formation energy", "method": {"name": "r²SCAN+rVV10", "program": "dft"}, "notes": ["The values with spin–orbit coupling rest on a further run, with no atom moved. All the others leave it out.", "The hull is built from a list of measured and predicted phases of these elements, in the same method. Most of those were relaxed by a learned potential and then loosely by DFT, which in a few left the potential's cell as it was.", "In our tests the cohesive energies of 22 transition metals missed by 0.4 eV per atom on average, and a compound carries its elements' errors in proportion.", "The formation energy is relative to bcc Cs, ω-Ti (lower in r²SCAN+rVV10 than its usual form), solid I₂ and Cl₂ molecules.", "Our list of phases has no other structure of this formula, so none was compared.", "The gap of a halide in r²SCAN+rVV10 is typically 25 to 35% too narrow, by our tests.", "With spin–orbit coupling a gap in r²SCAN+rVV10 is usually too narrow, so it needn't be nearer the real one than the gap without."], "values": {"formation_energy_eV_per_atom": -1.921, "energy_above_hull_meV_per_atom": 12, "cohesive_energy_eV_per_atom": 3.55, "band_gap_eV": 1.48, "gap_is_direct": false, "least_direct_gap_eV": 1.53, "density_g_per_cm3": 3.93, "volume_Å3_per_atom": 33.34, "magnetic_order": "none", "formation_energy_with_spin_orbit_eV_per_atom": -1.918, "band_gap_with_spin_orbit_eV": 1.25, "least_direct_gap_with_spin_orbit_eV": 1.29, "dimensions_of_bonding": 3, "is_polar": false, "nearest_neighbours_Å": {"Ti–Cl": 2.34, "Ti–I": 2.78, "Cs–Cl": 3.73}, "neighbours": {"Cs": "8 Cl at 3.73 Å and 4 I at 3.89 Å [distorted CsCl₈I₄ cuboctahedron]", "Ti": "4 Cl at 2.34 Å and 2 I at 2.78 Å [TiCl₄I₂ octahedron]", "I": "1 Ti at 2.78 Å and 4 Cs at 3.89 Å", "Cl": "1 Ti at 2.34 Å and 4 Cs at 3.73 Å"}, "lowest_mixture_of_other_formulas": [{"formula": "Cs2TiCl6", "space_group": "Fm-3m", "share_of_atoms": 0.667, "formation_energy_eV_per_atom": -2.236, "structure_is_from": "the Materials Project"}, {"formula": "Cs2TiI6", "space_group": "Fm-3m", "share_of_atoms": 0.333, "formation_energy_eV_per_atom": -1.33, "structure_is_from": "the Materials Project"}], "energy_above_that_mixture_meV_per_atom": 12}, "structure": {"cell": {"a": 7.766, "c": 9.948}, "sites": [["Cs", "4d", 0, 0.5, 0.25], ["Ti", "2a", 0, 0, 0], ["I", "4e", 0, 0, 0.2794], ["Cl", "8h", 0.2132, 0.2132, 0]], "relaxed_in": "r²SCAN+rVV10", "before_relaxation": {"source": "a calculated one, made by putting other elements into a structure from the Materials Project or the Crystallography Open Database and relaxing it with the learned potential PET-OMat", "space_group": "Fmmm", "cell": {"a": 11.037, "b": 11.179, "c": 11.345}, "sites": [["Cs", "8f", 0.25, 0.25, 0.25], ["Ti", "4a", 0, 0, 0], ["I", "8g", 0.2566, 0, 0], ["Cl", "8h", 0, 0.2095, 0], ["Cl", "8i", 0, 0, 0.2068]]}}, "notes_on_the_results": {"notes": ["DFT reaches this structure both by itself and after a learned potential has taken the relaxation's first steps. No distortion of lower symmetry was looked for, except any that an order of spins or orbitals brings, so the crystal may be unstable against one.", "The crystal's relaxation began in space group Fmmm with 9 atoms in the primitive cell, and ended within 0.03 Å of the higher symmetry of space group I4/mmm.", "No moments survive from a start with parallel spins.", "The band gap is indirect, from Γ to the zone-boundary point k = (0.5, 0.5, 0). The least direct gap lies at Γ. Here k is in the reciprocal axes of the conventional cell."], "on_the_method": {"known_error": "On compounds with a large volume per atom in our tests, it missed measured formation enthalpies by 0.06 eV per atom and volumes by 1.7% on average. Its competing phases and elements may have used any of our builds. Put on one zero, their energies agreed within 0.13 meV per atom in nine of ten, but about one magnetic run in fifty ended in another state."}}, "run_times": {"relaxation_and_ground_state": ["The learned potential PET-MAD, first guess at the structure, which DFT may not use (9 atoms): 10 s on 4 vCPUs (Intel Xeon).", "r²SCAN+rVV10 single point, 3 runs (9 atoms, 3×3×3 k-mesh): from 10 s to 21 s (spin-polarised) on 4 vCPUs (Intel Xeon), summing to 50 s.", "r²SCAN+rVV10 relaxation, 3 runs (9 atoms): from 9 s (3×3×3 k-mesh, 2 steps) to 18 s (3×3×3 k-mesh, 7 steps) on 4 vCPUs (Intel Xeon), summing to 41 s.", "r²SCAN+rVV10 relaxation (9 atoms, 5×5×5 k-mesh, 2 steps): 8 s on 16 vCPUs (Intel Xeon).", "r²SCAN+rVV10 single point with band energies, 2 runs (9 atoms, 3×3×3 k-mesh): 13 s (bands at 12 k-points) and 22 s (bands at 47 k-points) on 4 vCPUs (Intel Xeon).", "r²SCAN+rVV10+SOC single point with band energies, 2 runs (9 atoms, 3×3×3 k-mesh): 5 s (bands at 10 k-points) and 7 s (with a search for the band edges over many further k-points) on 16 vCPUs (AMD EPYC).", "Together these used 14 vCPU-minutes."]}}